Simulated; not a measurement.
{"formula": "YScRuRh", "space_group": "F-43m", "property": "Bader charges", "method": {"name": "r²SCAN, with Bader's analysis of the density", "program": "our DFT code", "known_error": "In our tests on over 100 crystals, our DFT code's and VASP's mean charges of an element differed by 0.01 e in the median, and by about 0.3 e at most, in perchlorates, where our DFT code's match a calculation with all the electrons."}, "notes": ["A Bader charge is not an oxidation state: in a salt it's usually smaller, and in an alloy it also counts how the atoms share the space.", "Our own script averages the atoms' charges, and gives any maximum of the density on a bond between two like atoms of a non-metal or metalloid to those atoms.", "Electrons between the atoms, as in an electride, count as an atom's unless the density has a maximum there."], "structure": {"cell": {"a": 6.603}, "sites": [["Y", "4a", 0, 0, 0], ["Sc", "4b", 0.5, 0.5, 0.5], ["Ru", "4c", 0.25, 0.25, 0.25], ["Rh", "4d", 0.75, 0.75, 0.75]], "relaxed_in": "r²SCAN", "starting_structure": "a calculated one from the Alexandria database"}, "values": {"mean_charges_e": {"Y": 1.54, "Sc": 1.53, "Ru": -1.5, "Rh": -1.57}, "mean_basin_volumes_Å3": {"Y": 13.6, "Sc": 10.6, "Ru": 24.0, "Rh": 23.7}}, "ground_state": {"method": "r²SCAN", "program": "our DFT code", "energy_above_hull_meV_per_atom": 40, "magnetic_order": "none"}, "run_times": {"this_property": ["Our DFT code, r²SCAN single point with Bader charges (4 atoms, 14×14×14 k-mesh): 19 s on 4 vCPUs (Intel Xeon)."]}}